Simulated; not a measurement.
{"material": "amorphous SiO₂/largely crystalline HfO₂ with an oxide layer of 75% Nb and 25% Mo", "family": "dipole layers between amorphous silica and largely crystalline hafnia", "design": {"dopant": "Mo", "codopant": "Nb", "share": 75}, "added_cations_1e14_per_cm2": {"Mo": 1.81, "Nb": 5.44}, "method": "Learned potentials made this structure. NEP89 quenched the two films, and PET-MAD relaxed them, and then, with every mass set to 25 u, melted the middle of the stack at 5000 K, held it at 3200 K for 4.5 ps, cooled it to 1400 K in 9 ps and then to 100 K, and relaxed it. r²SCAN at 500 eV (PAW, Γ point, dipole correction) then relaxed it for up to 12 steps, towards 0.12 eV/Å. Atoms tagged 0 stayed where the potentials put them, and those tagged 2 moved as one body. The undoped stacks' and crystalline oxides' values were calculated beforehand in the DFT code, with the same PAW files. A threshold shift is the vacuum step of a blank, which is the same stack with a layer of HfO₂, less this stack's.", "check_against_measurements": "This method missed its check: for six elements, differences between mean shifts were 0.32 V off, where 0.25 was allowed and predicting no change gives 0.44. That supports a large change's direction, and not its size. The other quantities are unchecked. No measured shift was compared for Mo. No measured shift was compared for Nb.", "limits": "There is no silicon channel, gate metal or fixed charge, and the layer was put at the interface by hand. The potentials have no explicit long-range electrostatics. PET-MAD's energies favour large dipoles more than r²SCAN's do, so it probably exaggerates differences between layers. The slab's free faces can set its gap. The melt's height is fixed by an assumed volume for each oxide, which the added thickness mostly repeats.", "note": "This is one small glass. Its step scatters from glass to glass by 0.6 to 1.2 V, depending on the layer, so only the mean of many is a prediction. A state's shares are as the DFT code divides it among the atoms, and another division would give other shares.", "zero_of_the_shifts": "The blank only adds HfO₂ to HfO₂, which should shift nothing, yet its vacuum step lies 0.26 ± 0.05 V from that of the stack with no layer, for an unknown cause. So the zero of these shifts is unsure by about that much, and those from the blank were mostly more negative than the measured ones. This layer's mean shift is negative from the blank and positive from the stack with no layer, so the calculation doesn't show which way it moves a threshold.", "threshold_shift_of_all_cells_V": {"mean": -0.178, "standard_error": 0.065, "cells": 124, "mean_from_the_stack_with_no_layer": 0.084}, "r2SCAN": {"vacuum_step_hafnia_less_silica_eV": -1.443, "slab_gap_eV": 2.764, "highest_filled_state_shares": {"Si": 0.0, "O": 0.95, "Hf": 0.05, "Mo": 0.0, "Nb": 0.0}, "lowest_empty_state_shares": {"Si": 0.0, "O": 0.39, "Hf": 0.03, "Mo": 0.47, "Nb": 0.11}, "threshold_shift_V": -0.959, "largest_force_left_eV_per_angstrom": 1.191, "dopants": {"Mo": {"effective_coordination_number": 3.96, "oxygen_bond_angstrom": 1.777, "share_of_its_oxygens_on_Si": 0.0, "share_of_its_oxygens_on_Hf": 0.75}, "Nb": {"effective_coordination_number": 4.55, "oxygen_bond_angstrom": 1.921, "share_of_its_oxygens_on_Si": 0.3, "share_of_its_oxygens_on_Hf": 0.63}}, "Si_O_Si_bridges": 43, "oxygens_on_one_Si": 10, "O_O_bonds": 0}, "structure_from_the_learned_potentials": {"cell_angstrom": [10.5, 10.5, 30.0], "elements": "Si O O O O O Si Si Si O O Si O O O O Si O Si O O Si Si O O O Si O O Si O O Si Si O Si O Si O O Si Si Si O O O O O Si O O O O O O O O O Si O O O Si O Si O Si O O O Si O Hf Hf Hf O O O O O O O O O O O O Hf Hf Hf O O Hf Hf Hf O Hf Hf O Hf Hf O O O O O Hf O O O Hf Hf O Hf O O O Hf O Hf O O O O O O O O Hf O O O O O O Hf Hf Hf O Hf O O O O O Mo Nb O Nb Mo O O Nb O Nb O Nb Nb O O O O O O O O O O O O O O O", "tags": "11100010111010010101100000010100011110001100100101010010101101101001010122221122211221111112112221212121112211112111221221111222221221212221112211111111111111111111111111111", "positions_angstrom": [[10.003, 5.262, 12.751], [8.922, 5.452, 9.881], [4.642, 10.282, 9.9], [1.648, 9.165, 5.611], [3.771, 7.743, 5.233], [7.476, 1.032, 5.874], [3.406, 3.774, 15.126], [8.667, 5.42, 8.287], [7.702, 5.415, 10.971], [10.352, 4.924, 14.307], [6.788, 4.18, 10.416], [5.131, 8.196, 6.02], [2.536, 9.942, 11.097], [7.151, 5.95, 8.167], [3.136, 3.356, 7.176], [6.912, 6.833, 11.086], [9.757, 3.975, 6.265], [1.707, 5.223, 17.433], [4.71, 3.02, 7.148], [4.836, 2.885, 11.332], [1.715, 4.063, 9.522], [0.182, 9.459, 6.227], [2.316, 7.725, 5.93], [6.136, 0.165, 7.896], [9.752, 8.157, 5.89], [8.655, 4.036, 7.454], [6.038, 0.501, 6.337], [0.658, 10.085, 12.69], [9.465, 2.635, 5.46], [1.53, 3.586, 11.089], [4.958, 1.707, 6.21], [1.26, 6.576, 5.51], [10.224, 6.617, 6.075], [3.866, 9.131, 10.72], [8.104, 7.326, 18.781], [5.899, 2.858, 10.115], [4.867, 0.969, 14.938], [5.891, 5.716, 7.178], [1.317, 1.88, 8.478], [0.708, 3.971, 6.982], [6.186, 0.046, 9.518], [4.164, 3.91, 12.364], [0.189, 0.71, 8.637], [9.818, 6.382, 7.646], [7.254, 8.662, 13.017], [0.458, 9.828, 7.803], [9.933, 0.17, 5.511], [6.726, 1.461, 10.138], [9.016, 1.282, 6.228], [1.944, 3.189, 15.594], [6.062, 6.858, 6.004], [0.121, 0.302, 10.194], [9.345, 1.273, 7.848], [4.539, 5.926, 8.07], [3.548, 7.782, 9.859], [2.402, 7.455, 7.54], [9.461, 8.573, 14.347], [9.585, 5.311, 5.337], [1.248, 0.379, 11.38], [2.731, 4.383, 11.803], [4.741, 8.423, 7.591], [4.943, 8.536, 11.839], [7.855, 8.886, 14.534], [5.104, 2.772, 8.693], [6.579, 8.35, 11.581], [5.697, 9.625, 5.514], [1.774, 3.389, 8.047], [0.195, 4.192, 11.75], [5.662, 4.224, 6.579], [4.873, 5.357, 12.688], [3.788, 7.325, 8.346], [6.986, 9.355, 10.335], [4.436, 4.548, 24.327], [7.936, 9.801, 24.345], [6.186, 1.884, 23.23], [7.936, 0.769, 22.953], [2.73, 7.465, 21.112], [9.608, 7.521, 21.255], [6.188, 8.506, 24.714], [4.437, 3.295, 22.742], [7.94, 8.55, 22.76], [4.526, 3.518, 16.224], [6.174, 9.718, 20.964], [6.184, 5.696, 24.76], [6.183, 0.45, 24.766], [1.277, 10.452, 18.012], [6.34, 2.064, 21.162], [2.15, 8.888, 16.83], [4.717, 8.33, 20.444], [0.713, 3.475, 20.613], [9.606, 5.819, 16.955], [4.436, 0.768, 22.945], [5.605, 7.407, 16.895], [2.561, 0.971, 19.505], [4.436, 9.802, 24.342], [0.936, 0.769, 22.946], [0.936, 4.55, 24.332], [6.105, 3.608, 17.443], [4.439, 8.548, 22.758], [6.137, 0.787, 19.678], [7.935, 4.548, 24.33], [2.28, 8.269, 18.87], [2.686, 0.452, 24.763], [7.465, 2.84, 16.07], [6.304, 7.29, 21.134], [7.746, 10.486, 14.93], [2.688, 7.138, 23.239], [9.683, 3.256, 24.706], [9.686, 1.923, 21.026], [4.248, 9.378, 16.752], [4.295, 4.133, 20.628], [0.91, 8.357, 20.66], [9.689, 8.508, 24.716], [7.873, 8.537, 20.566], [8.004, 0.024, 19.659], [7.175, 8.096, 15.76], [7.937, 6.024, 22.947], [9.686, 1.887, 23.234], [4.192, 10.414, 19.748], [9.688, 7.139, 23.24], [2.688, 5.697, 24.76], [9.444, 0.837, 17.425], [2.28, 4.704, 20.123], [7.488, 2.842, 18.965], [2.694, 2.315, 21.026], [2.688, 3.257, 24.698], [0.932, 3.296, 22.748], [9.687, 0.452, 24.767], [2.686, 1.885, 23.228], [7.936, 3.296, 22.745], [0.52, 6.59, 19.281], [9.686, 5.697, 24.76], [0.938, 6.021, 22.946], [5.646, 8.304, 18.669], [0.937, 8.547, 22.758], [9.97, 0.535, 19.406], [0.936, 9.803, 24.341], [6.187, 7.139, 23.238], [6.185, 3.254, 24.699], [1.08, 1.521, 16.674], [4.306, 6.025, 19.629], [0.828, 2.232, 18.995], [4.438, 6.021, 22.942], [2.686, 8.509, 24.712], [10.231, 1.454, 15.009], [4.316, 0.663, 16.486], [8.609, 1.388, 15.85], [2.309, 0.156, 15.74], [3.771, 6.663, 13.624], [9.743, 7.182, 18.121], [6.187, 5.542, 17.261], [0.034, 8.317, 17.038], [0.514, 4.646, 16.103], [1.613, 1.979, 11.444], [7.786, 3.575, 20.67], [4.766, 7.496, 14.834], [2.644, 6.331, 18.794], [0.653, 8.33, 13.496], [2.961, 5.327, 14.749], [2.489, 7.67, 12.741], [9.465, 4.48, 20.499], [3.079, 1.671, 17.58], [9.867, 9.001, 19.4], [1.574, 8.012, 15.074], [5.758, 1.084, 17.569], [3.499, 6.997, 17.193], [6.35, 4.666, 20.816], [10.485, 6.812, 12.534], [4.818, 3.138, 19.081], [10.198, 3.238, 16.795], [3.914, 3.119, 13.74], [8.411, 5.148, 12.412], [1.19, 10.367, 20.538]]}, "structure_after_r2SCAN": {"cell_angstrom": [10.5, 10.5, 30.0], "elements": "Si O O O O O Si Si Si O O Si O O O O Si O Si O O Si Si O O O Si O O Si O O Si Si O Si O Si O O Si Si Si O O O O O Si O O O O O O O O O Si O O O Si O Si O Si O O O Si O Hf Hf Hf O O O O O O O O O O O O Hf Hf Hf O O Hf Hf Hf O Hf Hf O Hf Hf O O O O O Hf O O O Hf Hf O Hf O O O Hf O Hf O O O O O O O O Hf O O O O O O Hf Hf Hf O Hf O O O O O Mo Nb O Nb Mo O O Nb O Nb O Nb Nb O O O O O O O O O O O O O O O", "tags": "11100010111010010101100000010100011110001100100101010010101101101001010122221122211221111112112221212121112211112111221221111222221221212221112211111111111111111111111111111", "positions_angstrom": [[9.924, 5.202, 12.686], [8.883, 5.466, 9.884], [4.575, 10.284, 9.822], [1.648, 9.165, 5.611], [3.771, 7.743, 5.233], [7.476, 1.032, 5.874], [3.416, 3.489, 15.068], [8.667, 5.42, 8.287], [7.64, 5.422, 10.946], [10.357, 4.756, 14.19], [6.779, 4.142, 10.435], [5.131, 8.196, 6.02], [2.502, 9.974, 11.062], [7.151, 5.95, 8.167], [3.136, 3.356, 7.176], [6.793, 6.803, 11.008], [9.757, 3.975, 6.265], [1.781, 4.83, 17.413], [4.71, 3.02, 7.148], [4.657, 3.025, 11.208], [1.737, 4.024, 9.55], [0.182, 9.459, 6.227], [2.316, 7.725, 5.93], [6.136, 0.165, 7.896], [9.752, 8.157, 5.89], [8.655, 4.036, 7.454], [6.038, 0.501, 6.337], [0.527, 9.938, 12.58], [9.465, 2.635, 5.46], [1.397, 3.514, 11.087], [4.958, 1.707, 6.21], [1.26, 6.576, 5.51], [10.224, 6.617, 6.075], [3.831, 9.153, 10.702], [8.19, 7.211, 18.594], [5.839, 2.864, 10.126], [4.729, 0.651, 14.633], [5.891, 5.716, 7.178], [1.317, 1.88, 8.478], [0.708, 3.971, 6.982], [6.13, 0.045, 9.509], [4.017, 3.93, 12.352], [0.189, 0.71, 8.637], [9.818, 6.382, 7.646], [7.319, 8.586, 12.884], [0.458, 9.828, 7.803], [9.933, 0.17, 5.511], [6.614, 1.443, 10.217], [9.016, 1.282, 6.228], [1.972, 2.767, 15.383], [6.062, 6.858, 6.004], [0.052, 0.275, 10.166], [9.345, 1.273, 7.848], [4.539, 5.926, 8.07], [3.534, 7.788, 9.855], [2.402, 7.455, 7.54], [9.463, 8.462, 14.38], [9.585, 5.311, 5.337], [1.161, 0.312, 11.362], [2.484, 4.28, 11.992], [4.741, 8.423, 7.591], [4.943, 8.644, 11.796], [7.844, 8.784, 14.415], [5.104, 2.772, 8.693], [6.527, 8.337, 11.498], [5.697, 9.625, 5.514], [1.774, 3.389, 8.047], [0.009, 4.138, 11.609], [5.662, 4.224, 6.579], [4.546, 5.425, 12.729], [3.788, 7.325, 8.346], [6.954, 9.336, 10.256], [4.604, 4.385, 24.086], [8.104, 9.638, 24.104], [6.354, 1.721, 22.989], [8.104, 0.606, 22.712], [2.955, 7.262, 20.829], [9.772, 7.374, 21.022], [6.355, 8.343, 24.473], [4.605, 3.132, 22.501], [8.107, 8.387, 22.518], [4.519, 3.282, 16.198], [6.337, 9.641, 20.707], [6.352, 5.532, 24.518], [6.35, 0.287, 24.525], [1.402, 10.275, 17.735], [6.539, 1.904, 20.945], [2.15, 8.506, 16.605], [4.872, 8.297, 20.246], [0.813, 3.283, 20.389], [9.726, 5.547, 16.862], [4.604, 0.605, 22.704], [5.561, 7.177, 16.671], [2.722, 0.846, 19.156], [4.603, 9.639, 24.101], [1.103, 0.606, 22.704], [1.104, 4.387, 24.091], [6.211, 3.471, 17.23], [4.606, 8.385, 22.517], [6.3, 0.71, 19.402], [8.102, 4.385, 24.089], [2.354, 8.014, 18.633], [2.854, 0.289, 24.522], [7.44, 2.806, 15.794], [6.45, 7.198, 20.878], [7.651, 10.374, 14.826], [2.855, 6.975, 22.998], [9.85, 3.093, 24.464], [9.849, 1.736, 20.784], [4.192, 9.196, 16.486], [4.361, 3.748, 20.384], [1.092, 8.204, 20.401], [9.857, 8.346, 24.474], [8.063, 8.438, 20.357], [8.168, -0.089, 19.373], [7.078, 7.964, 15.569], [8.104, 5.861, 22.706], [9.853, 1.724, 22.993], [4.383, 10.278, 19.375], [9.855, 6.976, 22.999], [2.856, 5.534, 24.519], [9.585, 0.62, 17.094], [2.399, 4.515, 20.1], [7.571, 2.682, 18.716], [2.88, 2.091, 20.794], [2.855, 3.094, 24.456], [1.099, 3.133, 22.507], [9.855, 0.288, 24.526], [2.854, 1.722, 22.987], [8.103, 3.133, 22.504], [0.623, 6.382, 19.124], [9.854, 5.534, 24.519], [1.105, 5.858, 22.705], [5.601, 8.02, 18.431], [1.104, 8.384, 22.517], [10.147, 0.376, 19.096], [1.104, 9.64, 24.1], [6.354, 6.976, 22.997], [6.352, 3.091, 24.458], [1.044, 1.011, 16.093], [4.417, 5.439, 19.133], [1.022, 2.078, 18.792], [4.605, 5.858, 22.7], [2.854, 8.346, 24.471], [10.026, 1.341, 14.602], [4.681, 0.41, 16.305], [8.558, 1.306, 15.646], [1.623, -0.593, 15.141], [3.342, 6.574, 13.758], [9.829, 6.926, 17.969], [6.292, 5.368, 16.977], [0.109, 8.051, 16.859], [0.658, 4.375, 15.909], [1.475, 1.921, 11.47], [7.894, 3.432, 20.442], [4.599, 7.39, 14.673], [2.74, 6.028, 18.618], [0.646, 8.241, 13.489], [2.77, 4.988, 14.86], [2.421, 7.772, 12.615], [9.573, 4.303, 20.231], [3.188, 1.16, 16.995], [10.022, 8.864, 19.207], [1.679, 7.289, 14.912], [6.23, 0.809, 17.19], [3.483, 6.748, 16.94], [6.423, 4.468, 20.539], [10.466, 6.753, 12.527], [4.865, 2.556, 18.906], [10.209, 3.01, 16.485], [4.059, 3.009, 13.673], [8.322, 5.193, 12.411], [1.451, 10.201, 20.238]]}, "run_times": ["melt and quench of 2 cells with the learned potential PET-MAD, 64 runs (173 atoms): 2,499 to 8,274 s each on 4 vCPUs (AMD EPYC, Intel Xeon).", "r²SCAN relaxation, 127 runs (173 atoms): 129 to 1,338 s each on 16 vCPUs (AMD EPYC, Intel Xeon).", "HSE06 single point, 4 runs (173 atoms): 445 to 1,099 s each on 16 vCPUs (AMD EPYC, Intel Xeon)."]}